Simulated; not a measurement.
{"formula": "Mg8IrAg2", "space_group": "C2/m", "property": "plasma frequency and Fermi velocity", "method": {"name": "r²SCAN", "program": "The DFT code and BoltzTraP2 26.3.1", "known_error": "In our tests on 28 metals, its plasma frequencies missed the measured ones by 13% in the median and were mostly too high, most of all in the magnets Fe and FeSn, at 1.7 and 2.6 times the measured."}, "notes": ["BoltzTraP2 interpolated the bands from 2071 irreducible k-points. The sums over the Fermi surface are at 300 K, without spin–orbit coupling. The plasma frequency is Drude's, unscreened. All electrons are taken to have one mean free path λ, which isn't calculated. Correlations that make electrons heavier are left out."], "structure": {"cell": {"a": 14.997, "b": 4.61, "c": 6.665, "beta": 112.85}, "sites": [["Mg", "4i", 0.1094, 0, 0.4232], ["Mg", "4i", 0.1599, 0, 0.9191], ["Mg", "4i", 0.3252, 0, 0.772], ["Mg", "4i", 0.4795, 0, 0.2184], ["Ir", "2a", 0, 0, 0], ["Ag", "4i", 0.3133, 0, 0.3307]], "relaxed_in": "r²SCAN", "starting_structure": "a calculated one from the Alexandria database"}, "values": {"plasma_frequency_eV": 5.33, "rms_fermi_velocity_1e5_m_per_s": 7.82, "resistivity_times_mean_free_path_1e-16_ohm_m2": 14.2, "lowest_plasma_frequency_eV": 4.42, "highest_plasma_frequency_eV": 5.89, "resistivity_times_mean_free_path_along_best_axis_1e-16_ohm_m2": 11.6, "resistivity_times_mean_free_path_along_worst_axis_1e-16_ohm_m2": 19.8}, "ground_state": {"method": "r²SCAN", "program": "dft", "energy_above_hull_meV_per_atom": 44, "magnetic_order": "none"}, "notes_on_the_results": {"notes": ["The plasma frequency is 5.89 eV at 8° from c, 5.57 along b and 4.42 at 8° from the normal to the bc plane, with a root mean square of 5.33. On their own k-mesh, these sums have 0.34 states per eV and atom at the Fermi level.", "The resistivity times λ is 11.6 × 10⁻¹⁶ Ω m² at 8° from c, 13.5 along b and 19.8 at 8° from the normal to the bc plane, with a harmonic mean of 14.2."]}, "run_times": {"this_property": ["r²SCAN single point with band energies, 8 runs (11 atoms, 243 k-points): from 8 s (bands at 320 k-points) to 42 s (bands at 768 k-points) on 16 vCPUs, summing to 2.8 min.", "BoltzTraP2, band interpolation and Boltzmann transport, 4 runs (11 atoms, 6 bands): from 6 s (102 irreducible k-points) to 32 s (2,071 irreducible k-points) on 4 vCPUs (AMD EPYC), summing to 61 s.", "Together these used 49 vCPU-minutes."]}}